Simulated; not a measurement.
{"formula": "Cr2B3", "space_group": "Cmcm", "property": "Bader charges", "method": {"name": "r²SCAN, with Bader's analysis of the density", "program": "our DFT code", "known_error": "In our tests on over 100 crystals, our DFT code's and VASP's mean charges of an element differed by 0.01 e in the median, and by about 0.3 e at most, in perchlorates, where our DFT code's match a calculation with all the electrons."}, "notes": ["Sites are numbered by element in the order of the structure's list, and are given only where an element's atoms differ by 0.05 e or more.", "A Bader charge is not an oxidation state: in a salt it's usually smaller, and in an alloy it also counts how the atoms share the space.", "Our own script averages the atoms' charges, and gives any maximum of the density on a bond between two like atoms of a non-metal or metalloid to those atoms.", "Electrons between the atoms, as in an electride, count as an atom's unless the density has a maximum there.", "The remaining notes are on the crystal's structure and ground state.", "r²SCAN puts the magnetic metals Cr, Fe and Co too low in energy beside many of their compounds, so one that has been made can seem unstable, most of all where that element is among its competing phases.", "r²SCAN can give a metal moments that are too large, or that the real one lacks, and can choose the wrong order."], "caution": "The crystal's structure or ground state is in some doubt; see the notes after the results.", "values": {"mean_charges_e": {"Cr": 0.99, "B": -0.66}, "charges_of_unlike_sites_e": {"Cr1": 1.12, "Cr2": 0.86, "B1": -0.68, "B2": -0.55, "B3": -0.75}, "mean_basin_volumes_Å3": {"Cr": 8.5, "B": 7.6}}, "structure": {"cell": {"a": 3.011, "b": 18.015, "c": 2.935}, "sites": [["Cr", "4c", 0, 0.0731, 0.25], ["Cr", "4c", 0, 0.7964, 0.25], ["B", "4c", 0, 0.3813, 0.25], ["B", "4c", 0, 0.4762, 0.25], ["B", "4c", 0, 0.6722, 0.25]], "relaxed_in": "r²SCAN", "starting_structure": "a measured one from the Crystallography Open Database"}, "ground_state": {"method": "r²SCAN", "program": "our DFT code", "energy_above_hull_meV_per_atom": 12, "magnetic_order": "antiferromagnetic"}, "notes_on_the_results": {"notes": ["The remaining notes are on the crystal's structure and ground state.", "In its magnetic order, a distortion strains the crystal by up to 0.2% and shifts atoms by up to 0.01 Å, which is averaged out in the structure that is given."]}, "run_times": {"this_property": ["Our DFT code, r²SCAN single point with Bader charges (20 atoms, 640 k-points, spin-polarised): 91 s on 16 vCPUs (AMD EPYC)."]}}